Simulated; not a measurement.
{"formula": "Co2GaAl", "space_group": "Fm-3m", "property": "optical response and colour of a metal", "method": {"name": "r²SCAN", "program": "dft", "known_error": "In our tests on 21 metals, its reflectance near 633 nm missed the measured one by 4 percentage points in the median, but by 19 to 28 in copper, TiN and AuAl₂, and in an earlier test by 38 in VN."}, "notes": ["The spectrum is that of independent particles, without local fields or spin–orbit coupling. The free electrons' damping isn't calculated, but taken as 0.1 eV. The transitions between bands are smeared by 0.1 eV, and their lifetimes, which would smooth peaks and dips, are left out.", "A reflectance is a flat surface's at normal incidence, and the colour is that of its mirror reflection in daylight. They and ε are means over polarisations. The film is free-standing and has that mean ε, and the sunlight is AM1.5G. The sphere is far smaller than the wavelength, and a value for a range is a mean over photon energy.", "These are the figures of the magnetic order that is given, and can change much with that order. The plasma energy and colour can be far off if the moments are false. Its magnetic order, with its orbitals, has less symmetry than the structure, and so adds to any difference between polarisations. Domains, or warmth, would average that part out.", "The lowest plasmon is taken as the first energy at which ε₁ rises through zero with an ε₂ under 2, or under 5 if that zero is sharp. The strongest peak of energy loss can lie far higher. Over 8 eV ε₁ often grazes zero, so the plasmon can be many eV wide, and another zero could have counted. Its energy hasn't been tested against measurement.", "The remaining notes are on the crystal's structure and ground state.", "r²SCAN puts the magnetic metals Cr, Fe and Co too low in energy beside many of their compounds, so one that has been made can seem unstable, most of all where that element is among its competing phases.", "r²SCAN can give a metal moments that are too large, or that the real one lacks, and can choose the wrong order."], "caution": "The crystal's structure or ground state is in some doubt; see the notes after the results.", "structure": {"cell": {"a": 5.69}, "sites": [["Co", "8c", 0.25, 0.25, 0.25], ["Ga", "4a", 0, 0, 0], ["Al", "4b", 0.5, 0.5, 0.5]], "relaxed_in": "r²SCAN", "starting_structure": "a calculated one from the Alexandria database"}, "values": {"unscreened_plasma_energy_of_free_electrons_eV": 4.24, "polarisation_of_plasmon_and_onset": "in the direction in which the crystal conducts best", "lowest_plasmon_eV": 19.84, "interband_onset_eV": null, "reflectance_percent": {"450 nm": 41, "550 nm": 52, "633 nm": 55, "650 nm": 55}, "permittivity_at_633_nm": {"ε1": 0.01, "ε2": 22}, "interband_ε2": {"0.5 eV": 22, "0.75 eV": 20, "1 eV": 22, "1.25 eV": 22, "1.5 eV": 20, "2 eV": 21, "3 eV": 9.4, "5 eV": 10}, "colour_CIELAB": {"L*": 77, "a*": -1, "b*": 12, "C*": 12}, "sunlight_absorbed_by_an_opaque_piece_percent": 48, "daylight_through_a_10_nm_film_percent": 28, "width_of_hyperbolic_range_eV": null, "absorption_of_a_small_sphere_in_water_um2_per_um3": {"400 to 700 nm": 19, "700 to 1350 nm": 5.7}, "mean_interband_ε2_from_800_to_2500_nm": 22}, "ground_state": {"method": "r²SCAN", "program": "dft", "energy_above_hull_meV_per_atom": 2, "magnetic_order": "antiferromagnetic"}, "notes_on_the_results": {"notes": ["The free electrons' plasma energy is 4.24 eV (4.6 along c, 4.0 along b and 4.0 along a). The plasmon is given for light polarised in the direction in which the crystal conducts best. That polarisation's ε₁ first rises through zero at 0.93 eV, but with an ε₂ of 24 that is too damped to count as a plasmon. The lowest zero that is sharp, or has little loss, is the plasmon at 19.84 eV.", "Up to 8 eV, the mean ε₂ of the transitions between bands has local peaks of 23 at 1.1 eV, 14 at 5.3 eV and 14 at 6.6 eV. For light polarised in the direction in which the crystal conducts best, the ε₂ of the transitions between bands is already over 1 at 0.3 eV, the lowest energy that is looked at, so no onset is given. A clear window, in which it stays under 1 just above the plasmon, is looked for only where the plasmon lies under 5 eV.", "At 633 nm, by axis, ε is −0.36 + 22i along a, −0.36 + 22i along b and 0.75 + 23i along c.", "Between 0.5 and 5 eV, a small sphere of it in water absorbs with its most prominent peak at 3.56 eV, where its cross-section for each volume is 33 μm² per μm³ and ε is 0.70 + 7.8i for the polarisation that absorbs most. The sphere's plasmon needs ε₁ near −3.5 and a small ε₂.", "From 2.53 eV to 2.93 eV, ε₁ is negative for one polarisation and positive for another, and that is the widest of several such stretches. But to count as hyperbolic it has to be larger in size than ε₂ in both, and no such range is 0.05 eV wide. Within that stretch it comes nearest at 2.75 eV, where ε is −1.8 + 10i along c and 1.6 + 9.2i along b.", "The order of its spins splits polarisations that the structure makes alike, so its contrast between polarisations and any hyperbolic range may owe something to that order, and aren't given as values.", "The remaining notes are on the crystal's structure and ground state.", "In its magnetic order, a distortion strains the crystal by up to 2.2%, which is averaged out in the structure that is given."]}, "run_times": {"this_property": ["r²SCAN single point with independent-particle optics (8 atoms, 972 k-points, 51 empty bands, spin-polarised): 14 min on 4 vCPUs (AMD EPYC)."]}}